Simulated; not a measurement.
{"formula": "Mg2ZnWN4", "space_group": "I-42m", "property": "Raman spectrum", "method": {"name": "harmonic modes at Γ, from force constants, Born charges and Raman tensors by perturbation theory in r²SCAN, with Placzek's formula for a powder's areas at 532 nm and 300 K, off resonance", "program": "The DFT code, with our own scripts for the modes, their symmetries and their areas", "known_error": "In our tests on 40 insulators, half of 110 measured Raman lines were met within 1.4%, and nine in ten within 7%; the line of largest area was the one that is measured strongest in 8 of 10 crystals (whose spectra we took from memory), and no efficiency was set against a measured one."}, "notes": ["Strongest means of largest area. Widths aren't calculated, and a narrow line may stand taller.", "Only a few kinds of bond are examined in naming a mode's motion, so it may also stretch others.", "Polar modes are given at their transverse frequencies, with only the Raman area that is scattered within about 15 cm⁻¹ of those. Their longitudinal and oblique waves scatter at other frequencies, and are left out of the lines, the total and the shares.", "Stability away from Γ wasn't calculated.", "The values leave out spin–orbit coupling.", "The remaining notes are on the crystal's structure and ground state.", "The gap in r²SCAN is typically 20 to 30% too narrow, by our tests."], "caution": "Some of these results are doubtful; see the notes after them.", "structure": {"cell": {"a": 4.647, "c": 9.357}, "sites": [["Mg", "4d", 0, 0.5, 0.25], ["Zn", "2a", 0, 0, 0], ["W", "2b", 0, 0, 0.5], ["N", "8i", 0.2319, 0.2319, 0.3842]], "relaxed_in": "r²SCAN", "starting_structure": "a calculated one from the Alexandria database"}, "values": {"lines_allowed_by_symmetry": 14, "strongest_line_cm-1": 903, "strongest_line_percent_of_area": 67, "strongest_line_efficiency_1e-9_per_cm_per_sr": 480, "total_efficiency_1e-9_per_cm_per_sr": 720, "lines": [{"frequency_cm-1": 155, "symmetry": "B2", "area_percent_of_strongest": 1, "kinetic_energy_and_motion": "Zn 77%, W 22%"}, {"frequency_cm-1": 175, "symmetry": "E", "area_percent_of_strongest": 6, "kinetic_energy_and_motion": "Zn 76%"}, {"frequency_cm-1": 239, "symmetry": "E", "area_percent_of_strongest": "<1", "kinetic_energy_and_motion": "Mg 55%, W 28%, N 16%"}, {"frequency_cm-1": 291, "symmetry": "B1", "area_percent_of_strongest": 5, "kinetic_energy_and_motion": "Mg 87%"}, {"frequency_cm-1": 334, "symmetry": "E", "area_percent_of_strongest": "<1", "kinetic_energy_and_motion": "Mg 74%, N 23%"}, {"frequency_cm-1": 349, "symmetry": "B2", "area_percent_of_strongest": 7, "kinetic_energy_and_motion": "Mg 60%, N 19%, W 17%"}, {"frequency_cm-1": 441, "symmetry": "E", "area_percent_of_strongest": 2, "kinetic_energy_and_motion": "N 71%, Mg 25%"}, {"frequency_cm-1": 467, "symmetry": "B2", "area_percent_of_strongest": "<1", "kinetic_energy_and_motion": "N 73%, Mg 26%"}, {"frequency_cm-1": 509, "symmetry": "E", "area_percent_of_strongest": 1, "kinetic_energy_and_motion": "N 75%, Mg 24%"}, {"frequency_cm-1": 544, "symmetry": "A1", "area_percent_of_strongest": 7, "kinetic_energy_and_motion": "N 100%"}, {"frequency_cm-1": 581, "symmetry": "B1", "area_percent_of_strongest": 17, "kinetic_energy_and_motion": "N 87%"}, {"frequency_cm-1": 715, "symmetry": "E", "area_percent_of_strongest": "<1", "kinetic_energy_and_motion": "N 91%; stretches W–N"}, {"frequency_cm-1": 738, "symmetry": "B2", "area_percent_of_strongest": "<1", "kinetic_energy_and_motion": "N 91%; stretches W–N"}, {"frequency_cm-1": 903, "symmetry": "A1", "area_percent_of_strongest": 100, "kinetic_energy_and_motion": "N 100%; stretches W–N"}], "optical_modes_by_where_symmetry_allows_them": {"Raman": "2A1 + 2B1", "Raman and infrared": "4B2 + 6E", "neither Raman nor infrared": "A2"}, "mean_electronic_permittivity": 5.21}, "ground_state": {"method": "r²SCAN", "program": "dft", "energy_above_hull_meV_per_atom": 32, "magnetic_order": "none"}, "notes_on_the_results": {"notes": ["In the vibration at 903 cm⁻¹, with the largest move of an atom taken as 0.1 Å, the first-order changes of length include +0.10 Å for W–N (1.87 Å long), −0.04 Å for Zn–N (2.07 Å long) and −0.04 Å for Mg–N (2.07 Å long).", "With a least direct gap of only 2.89 eV in r²SCAN, the Raman strengths are rough, and in our test a gap of 1.2 eV gave ZnO the wrong strongest line. They grow fast as a gap narrows, so any error in the gap shows in them, and a laser of 2.33 eV that is near the real gap, or above it, gives other strengths, by resonance."]}, "run_times": {"this_property": ["r²SCAN DFPT Γ-point phonons, permittivity and Born charges with their ground state (8 atoms, 128 k-points, further k-points of its own for the field's response): 10 s on 16 vCPUs (AMD EPYC).", "r²SCAN DFPT Raman tensors and χ⁽²⁾ with their ground state (8 atoms, 5×5×5 k-mesh, further k-points of its own for the field's response): 15 s on 16 vCPUs (AMD EPYC).", "Together these used 6.7 vCPU-minutes."]}}